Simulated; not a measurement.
{"formula": "ScCr2B6", "space_group": "Immm", "property": "electric field gradients and quadrupole couplings", "method": {"name": "r²SCAN", "program": "dft", "known_error": "In our tests on 74 crystals, none a known magnet or with a U, 83 quadrupole couplings lay typically 10% from the measured ones, but small ones can be far off, and in four salts with nearly degenerate d orbitals Fe's Mössbauer splittings were mostly 1.6 to 3 times too large."}, "notes": ["The gradients are for atoms at rest. Vzz is the tensor's principal value of largest size. A coupling is the size of eQVzz/h, for the isotope's tabulated quadrupole moment Q (Stone, IAEA, INDC(NDS)-0833, 2021). A site's number counts its element's sites in the structure's order.", "The gradients are those of the magnetic state, whose order, uneven filling of the orbitals or slight distortion can give a site a gradient or an asymmetry that the structure's symmetry forbids. Where it makes a site's atoms differ, the largest is given. An NQR line leaves out the hyperfine field of that order, which would split it.", "The remaining notes are on the crystal's structure and ground state.", "r²SCAN puts the magnetic metals Cr, Fe and Co too low in energy beside many of their compounds, so one that has been made can seem unstable, most of all where that element is among its competing phases."], "caution": "Some of these results are doubtful; see the notes after them.", "structure": {"cell": {"a": 3.01, "b": 6.365, "c": 8.242}, "sites": [["Sc", "2a", 0, 0, 0], ["Cr", "4j", 0.5, 0, 0.3469], ["B", "4h", 0, 0.1485, 0.5], ["B", "8l", 0, 0.2418, 0.3052]], "relaxed_in": "r²SCAN", "starting_structure": "a calculated one from the Alexandria database"}, "values": {"sites": {"Sc": {"Vzz_1e21_V_per_m2": -1.89, "asymmetry": 0.22, "isotope": "45Sc", "quadrupole_coupling_size_MHz": 10.1, "highest_NQR_line_MHz": 2.15}, "Cr": {"Vzz_1e21_V_per_m2": 4.46, "asymmetry": 0.34, "isotope": "53Cr", "quadrupole_coupling_size_MHz": 16.2, "highest_NQR_line_MHz": 8.25}, "B1": {"Vzz_1e21_V_per_m2": -0.59, "asymmetry": 0.5, "Vzz_axis": "along c", "isotope": "11B", "quadrupole_coupling_size_MHz": 0.576, "highest_NQR_line_MHz": 0.3}, "B2": {"Vzz_1e21_V_per_m2": 1.02, "asymmetry": 0.83, "Vzz_axis": "at 64° to its shortest bond (to B)", "isotope": "11B", "quadrupole_coupling_size_MHz": 1.01, "highest_NQR_line_MHz": 0.558}}}, "ground_state": {"method": "r²SCAN", "program": "dft", "energy_above_hull_meV_per_atom": 105, "magnetic_order": "antiferromagnetic", "kind_of_order_is_decided_in_this_method": false}, "notes_on_the_results": {"notes": ["By Löwdin's projections, B1's p orbital along the axis of Vzz holds 0.89 electrons, and the two across it 0.87 each on average; B2's p orbital along the axis of Vzz holds 0.82 electrons, and the two across it 0.89 each on average. These counts move charge from anions to cations, so they compare only between sites with like neighbours, and to about 0.03 electron. In our tests an imbalance of under 0.2 electron followed the gradient poorly.", "At Sc and Cr, a coarser mesh of k-points may change the gradient by up to a quarter, or by 0.04 × 10²¹ V/m² where it is small.", "Where the asymmetry is near 1, Vzz's sign and axis say little.", "The remaining notes are on the crystal's structure and ground state.", "The magnetic order is undecided, since the lowest states are too close to rank with confidence. DFT often gives a metal weak moments that the real one lacks, so this one's may not be real."]}, "run_times": {"this_property": ["r²SCAN single point with electric field gradients, 2 runs (18 atoms, spin-polarised): 76 s (567 k-points) and 2.1 min (1,152 k-points) on 16 vCPUs (Intel Xeon).", "r²SCAN single point (18 atoms, 576 k-points, spin-polarised): 1.7 min on 16 vCPUs (Intel Xeon).", "Together these used 82 vCPU-minutes."]}}